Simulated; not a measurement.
{"formula": "LiTlSn2Br6", "space_group": "R3", "property": "band gap", "method": {"name": "HSE06, without phonons or spin–orbit coupling, but for the values that name the coupling", "program": "dft", "known_error": "In our tests on 56 compounds of Tl, Pb or Bi, HSE06 without spin–orbit coupling missed the measured gap by 0.5 eV on average, and was usually too wide."}, "notes": ["The change that spin–orbit coupling makes to the gap is from HSE06 made self-consistent with it.", "If this is a halide perovskite, its gap with the coupling is far too narrow: in our tests by 0.5 eV with germanium, and in static cubic cells by 1.1 to 2.1 with tin and 1.5 with lead."], "values": {"band_gap_eV": 2.37, "gap_type": "direct", "valence_top_at": "Γ", "conduction_bottom_at": "Γ", "least_direct_gap_eV": 2.37, "band_gap_with_spin_orbit_eV": 2.2, "gap_type_with_spin_orbit": "indirect", "least_direct_gap_with_spin_orbit_eV": 2.23}, "structure": {"cell": {"a": 7.321, "c": 21.119}, "sites": [["Li", "3a", 0, 0, 0], ["Tl", "3a", 0, 0, 0.4858], ["Sn", "3a", 0, 0, 0.189], ["Sn", "3a", 0, 0, 0.6717], ["Br", "9b", 0.0253, 0.3228, 0.9229], ["Br", "9b", 0.0533, 0.71, 0.7437]], "relaxed_in": "r²SCAN+rVV10", "starting_structure": "a calculated one from the Alexandria database"}, "ground_state": {"method": "r²SCAN+rVV10", "program": "dft", "energy_above_hull_meV_per_atom": 72, "band_gap_eV": 2.01, "band_gap_with_spin_orbit_eV": 1.83, "magnetic_order": "none"}, "run_times": {"this_property": ["HSE06 single point with band energies, 2 runs (10 atoms, bands at 1 k-point): 17 s (16 k-points) and 27 s (32 k-points) on 16 vCPUs (Intel Xeon).", "HSE06+SOC single point with band energies (10 atoms, 16 k-points, bands at 1 k-point): 2.2 min on 16 vCPUs (Intel Xeon).", "Together these used 47 vCPU-minutes."]}}